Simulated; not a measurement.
{"formula": "Y4RuAl12", "space_group": "Im-3m", "property": "electric field gradients and quadrupole couplings", "method": {"name": "r²SCAN", "program": "dft", "known_error": "In our tests on 74 crystals, 83 quadrupole couplings of various elements lay typically 10% from the measured ones, and within 25% four times in five, though small ones can be far off."}, "notes": ["The gradients are for atoms at rest. Vzz is the tensor's principal value of largest size. A coupling is the size of eQVzz/h, for the isotope's tabulated quadrupole moment Q (Stone, IAEA, INDC(NDS)-0833, 2021). A site's number counts its element's sites in the structure's order."], "caution": "Some of these results are doubtful; see the notes after them.", "values": {"sites": {"Y": {"Vzz_1e21_V_per_m2": 2.4, "asymmetry": 0.0}, "Ru": {"Vzz_1e21_V_per_m2": 0.0}, "Al1": {"Vzz_1e21_V_per_m2": 1.98, "asymmetry": 0.0, "Vzz_axis": "along ⟨100⟩", "isotope": "27Al", "quadrupole_coupling_size_MHz": 7.0, "highest_NQR_line_MHz": 2.1}, "Al2": {"Vzz_1e21_V_per_m2": -1.27, "asymmetry": 0.0, "Vzz_axis": "along ⟨100⟩ (towards a neighbouring Ru)", "isotope": "27Al", "quadrupole_coupling_size_MHz": 4.49, "highest_NQR_line_MHz": 1.35}}}, "structure": {"cell": {"a": 8.614}, "sites": [["Y", "8c", 0.25, 0.25, 0.25], ["Ru", "2a", 0, 0, 0], ["Al", "12d", 0.25, 0, 0.5], ["Al", "12e", 0.2839, 0, 0]], "relaxed_in": "r²SCAN", "starting_structure": "a calculated one from the Alexandria database"}, "ground_state": {"method": "r²SCAN", "program": "dft", "energy_above_hull_meV_per_atom": 46, "magnetic_order": "none"}, "notes_on_the_results": {"notes": ["By Löwdin's projections, Al1's p orbital along the axis of Vzz holds 0.63 electrons, and the two across it 0.78 each on average; Al2's p orbital along the axis of Vzz holds 0.71 electrons, and the two across it 0.71 each on average. These counts move charge from anions to cations, so they compare only between sites with like neighbours, and to about 0.03 electron. In our tests an imbalance of under 0.2 electron followed the gradient poorly.", "At Y, a coarser mesh of k-points may change the gradient by up to a quarter, or by 0.04 × 10²¹ V/m² where it is small."]}, "run_times": {"this_property": ["r²SCAN single point with electric field gradients (17 atoms, 9×9×9 k-mesh): 6 s on 16 vCPUs (AMD EPYC).", "r²SCAN single point with electric field gradients (17 atoms, 7×7×7 k-mesh): 9 s on 4 vCPUs (AMD EPYC).", "r²SCAN single point (17 atoms, 9×9×9 k-mesh): 8 s on 16 vCPUs (AMD EPYC).", "Together these used 4.3 vCPU-minutes."]}}